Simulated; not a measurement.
{"formula": "SrPt2In5", "space_group": "Immm", "property": "relaxed structure and formation energy", "method": {"name": "r²SCAN", "program": "our DFT code", "known_error": "On alloys and other crystals with few anions or none in our tests, it missed measured formation enthalpies by 0.05 eV per atom and volumes by 1.5% on average. Its competing phases and elements may have used any of our builds. Put on one zero, their energies agreed within 0.13 meV per atom in nine of ten, but about one magnetic run in fifty ended in another state."}, "notes": ["A learned potential took the relaxation's first steps, and DFT finished it. No distortion of lower symmetry was looked for, except any that an order of spins or orbitals brings, so the crystal may be unstable against one.", "The values with spin–orbit coupling rest on a further run, with no atom moved. All the others leave it out. In our tests on six compounds, our DFT code and VASP differed by 0.01 eV per atom on average in the coupling's effect on the formation energy.", "The hull is built from a list of measured and predicted phases of these elements, in the same method. Most of those were relaxed by a learned potential and then loosely by DFT, which in a few left the potential's cell as it was.", "In our tests the cohesive energies of 22 transition metals missed by 0.4 eV per atom on average, and a compound carries its elements' errors in proportion.", "The states at the Fermi level are averaged over about 0.1 eV.", "A label such as In1 counts that element's sites, in the structure's order.", "The formation energy is relative to fcc Sr (ferromagnetic in r²SCAN, unlike the real metal; the moments lower that metal by about 8 meV per Sr atom), fcc Pt and tetragonal In.", "Our list of phases has no other structure of this formula, so none was compared."], "structure": {"cell": {"a": 4.359, "b": 8.067, "c": 10.746}, "sites": [["Sr", "2a", 0, 0, 0], ["Pt", "4j", 0.5, 0, 0.255], ["In", "2d", 0.5, 0, 0.5], ["In", "8l", 0, 0.1948, 0.3469]], "relaxed_in": "r²SCAN", "before_relaxation": {"source": "a calculated one from the Alexandria database", "space_group": "Immm", "cell": {"a": 4.358, "b": 8.177, "c": 10.857}, "sites": [["Sr", "2a", 0, 0, 0], ["Pt", "4j", 0.5, 0, 0.2538], ["In", "2d", 0.5, 0, 0.5], ["In", "8l", 0, 0.1955, 0.3481]]}}, "values": {"formation_energy_eV_per_atom": -0.634, "energy_above_hull_meV_per_atom": 24, "cohesive_energy_eV_per_atom": 3.78, "band_gap_eV": 0.0, "states_at_fermi_level_per_eV_per_atom": 0.27, "unenhanced_sommerfeld_coefficient_mJ_per_K2_per_mol_of_atoms": 0.64, "density_g_per_cm3": 9.25, "volume_Å3_per_atom": 23.62, "magnetic_order": "none", "formation_energy_with_spin_orbit_eV_per_atom": -0.62, "band_gap_with_spin_orbit_eV": 0.0, "states_at_fermi_level_with_spin_orbit_per_eV_per_atom": 0.28, "dimensions_of_bonding": 3, "is_polar": false, "nearest_neighbours_Å": {"Pt–In": 2.63, "Sr–Pt": 3.5}, "neighbours": {"Sr": "4 Pt at 3.50 Å and 14 In (8 at 3.68, 2 at 4.03 and 4 at 4.05 Å)", "Pt": "7 In (1 at 2.63, 2 at 2.69 and 4 at 2.86 Å) and 2 Sr at 3.50 Å", "In1": "2 Pt at 2.63 Å (180° apart), 8 In at 3.15 Å and 2 Sr at 4.03 Å", "In2": "3 Pt (1 at 2.69 and 2 at 2.86 Å), 6 In (3 at 3.14, 2 at 3.15 and 1 at 3.29 Å) and 2 Sr at 3.68 Å"}, "lowest_mixture_of_other_formulas": [{"formula": "PtIn2", "space_group": "Fm-3m", "share_of_atoms": 0.562, "formation_energy_eV_per_atom": -0.608, "structure_is_from": "the Materials Project"}, {"formula": "SrPtIn2", "space_group": "Cmcm", "share_of_atoms": 0.25, "formation_energy_eV_per_atom": -0.8, "structure_is_from": "the Materials Project"}, {"formula": "SrIn2", "space_group": "P6_3/mmc", "share_of_atoms": 0.188, "formation_energy_eV_per_atom": -0.621, "structure_is_from": "the Materials Project"}], "energy_above_that_mixture_meV_per_atom": 24}, "notes_on_the_results": {"notes": ["The relaxed crystal is itself among the listed phases, one from Alexandria.", "No moments survive from a start with parallel spins."]}, "run_times": {"relaxation_and_ground_state": ["The learned potential PET-MAD, first guess at the structure, which DFT may not use (8 atoms): 11 s on 4 vCPUs (AMD EPYC).", "Our DFT code, r²SCAN single point, 4 runs (8 atoms): from 11 s (72 k-points, spin-polarised) to 29 s (540 k-points) on 4 vCPUs (AMD EPYC), summing to 67 s.", "Our DFT code, r²SCAN relaxation (8 atoms, 288 k-points, 5 steps): 11 s on 16 vCPUs (AMD EPYC).", "Our DFT code, r²SCAN single point with band energies (8 atoms, 288 k-points, bands at 193 k-points): 13 s on 16 vCPUs (AMD EPYC).", "Our DFT code, r²SCAN single point with density of states (8 atoms, 135 k-points, 1,080-point k-mesh for the density of states): 10 s on 16 vCPUs (AMD EPYC).", "Our DFT code, r²SCAN+SOC single point with density of states (8 atoms, 135 k-points, 1,080-point k-mesh for the density of states): 32 s on 16 vCPUs (AMD EPYC).", "Together these used 23 vCPU-minutes."]}}